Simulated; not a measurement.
{"formula": "Bi2NiO6", "space_group": "Pnnm", "property": "electric field gradients and quadrupole couplings", "method": {"name": "r²SCAN+U (U = 2.4 eV on Ni)", "program": "our DFT code", "known_error": "In our tests on 74 crystals, none a known magnet or with a U, 83 quadrupole couplings lay typically 10% from the measured ones, but small ones can be far off, and in four salts with nearly degenerate d orbitals Fe's Mössbauer splittings were mostly 1.6 to 3 times too large."}, "notes": ["The gradients are for atoms at rest. Vzz is the tensor's principal value of largest size. A coupling is the size of eQVzz/h, for the isotope's tabulated quadrupole moment Q (Stone, IAEA, INDC(NDS)-0833, 2021, and for Bi arXiv:2503.19488). A site's number counts its element's sites in the structure's order. The gradients are calculated with harder PAW data than usual, which can change the gradients at elements other than Bi by about a tenth.", "Spin–orbit coupling is left out, which can move the gradients at and beside Bi. In our tests it moved some heavy elements' by next to nothing, and Bi's in Bi₂Se₃ by over half.", "The gradient at Ni is less sure than the known error says. In our repeats of gradients over 0.3 × 10²¹ V/m² that passed our other checks, our DFT code's and VASP's sizes differed by over a quarter at 17 of 48 sites of Ni and 12 of 44 of Ir, against 4% of all others.", "The gradients are those of the magnetic state, whose order, uneven filling of the orbitals or slight distortion can give a site a gradient or an asymmetry that the structure's symmetry forbids. Where it makes a site's atoms differ, the largest is given. An NQR line leaves out the hyperfine field of that order, which would split it.", "The remaining notes are on the crystal's structure and ground state.", "The ground state's band edges weren't searched for again with spin–orbit coupling, so its gap with that may be too wide. The ground state's two gaps alone don't show whether spin–orbit coupling has inverted the bands.", "In our tests on oxides of divalent Mn or Ni, the gap in r²SCAN with a U was mostly too narrow, by up to 1.8 eV.", "r²SCAN+U can choose the wrong magnetic order, or give one to a crystal that really has none."], "caution": "Some of these results are doubtful; see the notes after them.", "structure": {"cell": {"a": 4.893, "b": 5.418, "c": 8.948}, "sites": [["Bi", "4e", 0, 0, 0.1867], ["Ni", "2c", 0, 0.5, 0], ["O", "4g", 0.1968, 0.178, 0], ["O", "8h", 0.2313, 0.6646, 0.1632]], "relaxed_in": "r²SCAN+U (U = 2.4 eV on Ni)", "starting_structure": "a calculated one from the Alexandria database"}, "values": {"sites": {"Bi": {"Vzz_1e21_V_per_m2": 15.1, "asymmetry": 0.29, "Vzz_axis": "at 78° to its shortest bond (to O)", "isotope": "209Bi", "quadrupole_coupling_size_MHz": 154, "highest_NQR_line_MHz": 25.4}, "Ni": {"Vzz_1e21_V_per_m2": -2.04, "asymmetry": 0.51, "isotope": "61Ni", "quadrupole_coupling_size_MHz": 7.98, "highest_NQR_line_MHz": 4.16}, "O1": {"Vzz_1e21_V_per_m2": 7.63, "asymmetry": 0.9, "isotope": "17O", "quadrupole_coupling_size_MHz": 4.72, "highest_NQR_line_MHz": 1.27}, "O2": {"Vzz_1e21_V_per_m2": -13.1, "asymmetry": 0.91, "isotope": "17O", "quadrupole_coupling_size_MHz": 8.09, "highest_NQR_line_MHz": 2.17}}}, "ground_state": {"method": "r²SCAN+U", "program": "our DFT code", "energy_above_hull_meV_per_atom": 45, "magnetic_order": "antiferromagnetic"}, "notes_on_the_results": {"notes": ["By Löwdin's projections, Bi's p orbital along the axis of Vzz holds 0.55 electrons, and the two across it 0.55 each on average. These counts move charge from anions to cations, so they compare only between sites with like neighbours, and to about 0.03 electron. In our tests an imbalance of under 0.2 electron followed the gradient poorly.", "Where the asymmetry is near 1, Vzz's sign and axis say little.", "The remaining notes are on the crystal's structure and ground state.", "Another structure of this formula, one from the Materials Project in space group P4_2/mnm, lies 32 meV per atom below the crystal.", "The electrons with a U may settle in several states, and this is the lowest that a search found in this cell."]}, "run_times": {"this_property": ["Our DFT code, r²SCAN+U single point with electric field gradients (36 atoms, 192 k-points, spin-polarised, 800 eV cutoff): 4.5 min on 16 vCPUs (AMD EPYC).", "Our DFT code, r²SCAN+U single point (36 atoms, 192 k-points, spin-polarised): 2.1 min on 16 vCPUs (AMD EPYC).", "Together these used 1.8 vCPU-hours."]}}